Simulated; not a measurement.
{"formula": "Sr6Te3SeS2", "space_group": "C2/m", "property": "Bader charges", "method": {"name": "r²SCAN+rVV10, with Bader's analysis of the density", "program": "our DFT code", "known_error": "In our tests on over 100 crystals, our DFT code's and VASP's mean charges of an element differed by 0.01 e in the median, and by about 0.3 e at most, in perchlorates, where our DFT code's match a calculation with all the electrons."}, "notes": ["A Bader charge is not an oxidation state: in a salt it's usually smaller, and in an alloy it also counts how the atoms share the space.", "Our own script averages the atoms' charges, and gives any maximum of the density on a bond between two like atoms of a non-metal or metalloid to those atoms.", "The values leave out spin–orbit coupling.", "The remaining notes are on the crystal's structure and ground state.", "The gap in r²SCAN+rVV10 is typically 20 to 30% too narrow, by our tests.", "With spin–orbit coupling a gap in r²SCAN+rVV10 is usually too narrow, so it needn't be nearer the real one than the gap without."], "values": {"mean_charges_e": {"Sr": 1.5, "Te": -1.46, "Se": -1.51, "S": -1.55}, "mean_basin_volumes_Å3": {"Sr": 19.9, "Te": 50.0, "Se": 42.3, "S": 38.6}}, "structure": {"cell": {"a": 7.793, "b": 13.497, "c": 7.841, "beta": 109.35}, "sites": [["Sr", "4i", 0.2371, 0, 0.7283], ["Sr", "8j", 0.246, 0.3304, 0.7295], ["Te", "2a", 0, 0, 0], ["Te", "4g", 0, 0.3351, 0], ["Se", "2d", 0, 0.5, 0.5], ["S", "4h", 0, 0.1668, 0.5]], "relaxed_in": "r²SCAN+rVV10", "starting_structure": "a calculated one from the Alexandria database"}, "ground_state": {"method": "r²SCAN+rVV10", "program": "our DFT code", "energy_above_hull_meV_per_atom": 35, "magnetic_order": "none"}, "run_times": {"this_property": ["Our DFT code, r²SCAN+rVV10 single point with Bader charges (12 atoms, 96 k-points): 13 s on 16 vCPUs (AMD EPYC)."]}}